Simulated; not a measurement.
{"formula": "TaON", "space_group": "P2_1/c", "property": "point defect", "of": {"defect": "C on N's site"}, "method": {"name": "r²SCAN supercell at one k-point, searched from several starting structures in PBEsol, relaxed in VASP, given its energies by single points in our DFT code, corrected for its size, and set against HSE06's band edges, with VASP's changes of energy in a larger supercell of 192 atoms", "program": "VASP 6.6.1 for the supercells' structures, with our DFT code for their energies, our DFT code for the band edges and the permittivity, and pydefect 0.10.1 for the correction", "known_error": "Twenty-four acceptors' levels were 0.26 eV from measured ones on average, and mostly too deep; formation energies were 0.5 eV off for Schottky and Frenkel pairs, nearly all in halides, and a like calculation of neutral oxygen vacancies was 0.8 eV off; those tests had no larger supercell, with which 21 acceptors' error fell from 0.22 to 0.16 eV. All those tests but the oxygen vacancies' had VASP's energies for the supercells, and not our DFT code's. The cells weren't relaxed again in our DFT code, which would usually change the energies only slightly. A capture's relaxation and emission peak are more sensitive to that."}, "notes": ["Charges from +3 to −1 were calculated, in a supercell of 96 atoms whose images lie 10.4 Å apart. There, at one mean-value k-point, away from Γ, VASP relaxed 41 defect structures with PBEsol, and then, with r²SCAN, the best at each charge that the defect held. A relaxation stops, often at its first step in the second functional, once it is predicted to gain under 4 meV more in the first or 8 meV in the second, and that gain is counted. One that runs out of steps may have up to 50 meV left. The size correction (after Kumagai and Oba) uses a static permittivity of 19 to 33 by axis.", "Its structure at a charge of +1 isn't described here, and may differ by bonds that are broken or made. No charge more positive than +3 was calculated, though it may reach one, so a level may be missing, and the formation energy too high. Only the nearest neighbours are listed, so longer bonds may be left out. In such a compound of Ta, HSE06's gap may be too wide as well as too narrow, and the levels' depths err with it. The edges' error also passes into the formation energies of charged states, and of those with a shallow or localised carrier.", "The remaining notes are on the crystal's structure and ground state.", "The gap in r²SCAN is typically 20 to 30% too narrow, by our tests."], "caution": "Some of these results are doubtful; see the notes after them.", "structure": {"cell": {"a": 4.972, "b": 5.035, "c": 5.186, "beta": 99.64}, "sites": [["Ta", "4e", 0.207, 0.0453, 0.2839], ["O", "4e", 0.4378, 0.1742, 0.653], ["N", "4e", 0.0557, 0.744, 0.5211]], "relaxed_in": "r²SCAN", "starting_structure": "a measured one from the Crystallography Open Database"}, "values": {"host_band_gap_eV": 3.12, "stable_charges": null, "transition_levels": [{"charges": "+3/+2", "above_valence_band_eV": 1.4, "below_conduction_band_eV": 1.72}, {"charges": "+2/+1", "above_valence_band_eV": null, "below_conduction_band_eV": null}, {"charges": "+1/-1", "above_valence_band_eV": null, "below_conduction_band_eV": null}], "formation_energy_with_fermi_level_at_valence_band_top_eV": {"+3": -1.9, "+2": -0.5, "+1": null, "0": 2.87, "-1": 4.08}, "formation_energy_with_fermi_level_in_mid_gap_eV": null, "growth_for_these_energies": {"favours_the_defect": "most", "chemical_potentials_from_elements_at_0_K_eV": {"C": 0.0, "N": -1.39}, "in_equilibrium_with": ["elemental C", "solid TaC from the Materials Project", "solid Ta₂O₅ (structure by analogy)"]}, "unpaired_electrons": {"+3": 0, "+2": 1, "+1": 0, "-1": 0}, "capture_of_a_carrier": {"charge_before": 0, "captures": "electron", "zero_phonon_line_eV": 1.92, "relaxation_energy_eV": 0.57, "mean_phonon_energy_meV": 62, "huang_rhys_factor": null, "classical_barrier_to_nonradiative_capture_eV": null, "emission_peak_if_radiative_eV": 1.35, "emission_width_at_300_K_eV": 0.48}}, "ground_state": {"method": "r²SCAN", "program": "our DFT code", "energy_above_hull_meV_per_atom": 0, "magnetic_order": "none"}, "notes_on_the_results": {"notes": ["Aligned by the mean electrostatic potential, HSE06's valence-band top lies 0.54 eV below r²SCAN's, and its conduction-band bottom 0.26 eV above r²SCAN's, whose gap is 2.33 eV with the supercell's settings. These values leave out spin–orbit coupling, which hardly changes the ground state's gap. Unless it is said below, a deep level stays put while those edges move, so its depth changes by that edge's shift.", "The formation energies and levels are from single points in our DFT code with r²SCAN, at the same k-point, on the structures that VASP relaxed: the perfect cell's and the defect's at charges of +3, +2, +1, 0 and −1, and also as the trapped hole distorts it. The elements' energies are our DFT code's too, as the chemical potentials are. The structures, the spins, the orbitals that decide which states count, the changes in the larger supercell and the relaxation that follows a capture are VASP's. So are r²SCAN's own gap and band edges above.", "With r²SCAN, VASP also relaxed the states that are stable or nearly so in a larger supercell, of 192 atoms whose images lie 13.1 Å apart, and corrected them likewise. That changed their energies by +0.23 eV at +3, +0.13 eV at +2, +0.05 eV at +1, +0.03 eV at 0 and −0.02 eV at −1. The results include those changes, while the structures, the relaxation that follows a capture and any other state's energy are the first cell's. Counting from the valence-band top, the first cell alone gave (+3/+2) at 1.50 eV; (+2/−1) at 1.58 eV. Not all of that is settled.", "At a charge of −1, it has 4 Ta at 2.04 to 2.13 Å, where N had 4 Ta at 2.05 to 2.17 Å. At a charge of +2, with one unpaired electron and 66% of the atoms' spin on one C, one N and one Ta, it has 1 N at 1.43 Å and 2 Ta at 2.11 Å, where N had 4 Ta at 2.05 to 2.17 Å (of which 2 Ta are now 2.36 to 2.47 Å away), and lies 0.4 Å off the site. At a charge of +3, it has 1 N at 1.33 Å and 2 Ta at 2.13 Å, where N had 4 Ta at 2.05 to 2.17 Å (of which 2 Ta are now 2.55 Å away), and lies 0.5 Å off the site.", "At a charge of 0 the defect can capture an electron from the conduction-band bottom, which frees 1.92 eV. The atoms then move, by 1.6 amu^½ Å in mass-weighted distance, and give 0.57 eV to phonons, so the emission peaks at 1.35 eV. Of that relaxation, 0.17 eV is the correction for the cell's size, mostly for the ions' polarisation beyond it. The motion and its forces are only those within the cell. By the forces that set off that motion, the phonons' mean energy is 62 meV. That makes the band 0.44 eV wide at half its height in the cold, and 0.48 eV at 300 K. The classical barrier to capture and the Huang–Rhys factor are too sensitive to the small forces that were left on the initial structure to be given. Any error in HSE06's gap passes into these energies. This capture is at the level (0/−1), 1.21 eV above the valence-band top and 1.92 eV below the conduction-band bottom. That isn't among the levels above, since the state at a charge of 0 misses being stable by 0.32 eV where it comes nearest. In that state, with one unpaired electron and 35% of the atoms' spin on one C, it has 4 Ta at 2.06 to 2.24 Å, where N had 4 Ta at 2.05 to 2.17 Å. Stiff modes rule the phonons' mean energy, so a Huang–Rhys factor made from it would be a lower bound. In our tests in GaN, this method's emission peaks were 0.15 to 0.9 eV too low.", "The closed shell at a charge of +1 came out unstable beside a stable open one, from whose structure it wasn't started. So a lower form or spin of it may have been missed, and its energy and levels aren't settled. That charge may be the lowest in mid-gap, so the energy there isn't settled.", "These numbers aren't settled, and are only for information. The charges that came out stable are +3, +2 and −1. With the Fermi level at the valence-band top, the formation energy came out at 1.20 eV at a charge of +1. Counted from the valence-band top, the runs put the level (+2/−1) at 1.53 eV. In mid-gap the formation energy came out at 2.52 eV.", "N₂ and O₂ are taken as no richer than at 1000 K and 1 bar, and all else is at 0 K. With the Fermi level less than 0.63 eV above the valence-band top its energy is below zero, so it would form until it had pushed the Fermi level back.", "The remaining notes are on the crystal's structure and ground state.", "Only estimates put some other structures of this formula higher, so one may still be lower. They rest partly on a stored DFT result in ABINIT's r²SCAN, shifted by a fit to the scale of our DFT code's r²SCAN, and partly on a structure that a learned potential relaxed, and DFT didn't."]}, "run_times": {"this_property": ["Our DFT code, r²SCAN single point, 8 runs: from 8 s (12 atoms, 80 k-points) to 1.9 min (96 atoms, 1 k-point, spin-polarised, charged cell) on 4 vCPUs, summing to 9.0 min.", "Our DFT code, HSE06 single point with band energies (12 atoms, 80 k-points, bands at 5 k-points): 49 s on 16 vCPUs (AMD EPYC).", "Our DFT code, r²SCAN single point with band energies, 2 runs (12 atoms, 160 k-points): 14 s (bands at 4 k-points) and 15 s (bands at 18 k-points) on 4 vCPUs.", "Our DFT code, r²SCAN DFPT Γ-point phonons, permittivity and Born charges with their ground state (12 atoms, 120 k-points, further k-points of its own for the field's response): 18 s on 16 vCPUs (AMD EPYC).", "pydefect, finite-size charge corrections, 54 runs: 2 to 4 s each on 4 vCPUs (AMD EPYC), summing to 2.5 min.", "Its runs, timed or not, include those on the perfect crystal, and any on an element, but not those behind its hull of competing phases."]}}